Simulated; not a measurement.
{"formula": "MnS", "space_group": "Fm-3m", "property": "a calculation that gave no result", "of": {"calculation": "a search for hops in a learned potential", "settings": {"ion": "S", "by": "interstitial"}}, "method": {"name": "a search for hops in a learned potential, for the crystal as relaxed in r²SCAN", "program": "UPET 0.3.1, and the DFT code"}, "notes": ["The remaining notes are on the crystal's structure and ground state.", "A real form can lie above another if it is made at high pressure or temperature. DFT can also misrank two forms, as r²SCAN puts rutile above anatase, and hcp Co above bcc.", "The competing phase MnS in space group F-43m has its ions in tetrahedra, and isn't the usual form, which is rock salt.", "r²SCAN can choose the wrong magnetic order, or give one to a crystal that really has none."], "caution": "The crystal's structure or ground state is in some doubt; see the notes after the results.", "structure": {"cell": {"a": 5.168}, "sites": [["Mn", "4a", 0, 0, 0], ["S", "4b", 0.5, 0.5, 0.5]], "relaxed_in": "r²SCAN", "starting_structure": "a measured one from the Crystallography Open Database"}, "ground_state": {"method": "r²SCAN", "program": "dft", "energy_above_hull_meV_per_atom": 45, "magnetic_order": "antiferromagnetic"}, "notes_on_the_results": {"notes": ["No barrier is given for interstitial S, since the learned potential PET-OMat lets the extra S bond to another, as a neutral atom would and an ion wouldn't, so it may have missed the ion's own hops. So DFT had no sound path to calculate. The search ran in the learned potential PET-OMat, in a supercell of 64 atoms that repeats every 10.3 Å, with the crystal's lattice held. The interstitial and its saddles were then relaxed again in a cell of 256 atoms (17.9 Å), whose energies are given. The potential has no notion of charge. The interstitial can rest in several forms. Form A is a pair of S atoms 2.04 Å apart that share one S site. Form B, which is 0.43 eV higher, is at (0.25, 0.25, 0.25), with 4 Mn at 2.37 Å and 4 S at 2.76 to 2.81 Å. Energies are counted from the interstitial's lowest form. The interstitial's hops are one from form A to form B, in which 2 atoms move together, by 1.18 and 1.02 Å, with its saddle at 0.43 eV; one from form A to form A, in which the interstitial only turns in place, 2 atoms moving by 1.18 and 1.17 Å, at 0.50 eV. As the potential relaxes them, without DFT, the hops that it followed to a saddle cross the crystal in all three directions at 0.43 eV. That figure doesn't count as a value. Every barrier, place, length and energy here, but the perfect crystal's, comes from structures that the learned potential relaxed and DFT didn't. In the supercell the potential has 0.39 eV for the saddle that limits its own easiest path, and on the same structures, with no atom moved, a second potential, MACE-MPA-0, has 0.63 eV.", "The remaining notes are on the crystal's structure and ground state.", "The crystal lies 45 meV per atom above another structure of this formula, a measured one (COD 9008854) in space group F-43m.", "In its magnetic order, a distortion strains the crystal by up to 0.4%, which is averaged out in the structure that is given.", "Without a U, the gap in r²SCAN of a compound with moments on an open d shell can be several times too narrow."]}, "run_times": {"this_calculation": ["The learned potential PET-OMat, relaxations and nudged elastic bands for an interstitial's hops, then single points of the smaller cell in MACE-MPA-0 (65 atoms, at least 2 paths, minima and saddles relaxed again with 257 atoms): 76 s on 16 vCPUs (Intel Xeon)."]}}